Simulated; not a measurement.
{"formula": "Co3InSn2", "space_group": "P6/mmm", "property": "plasma frequency and Fermi velocity", "method": {"name": "r²SCAN", "program": "The DFT code and BoltzTraP2 26.3.1", "known_error": "In our tests on 28 metals, its plasma frequencies missed the measured ones by 13% in the median and were mostly too high, most of all in the magnets Fe and FeSn, at 1.7 and 2.6 times the measured."}, "notes": ["BoltzTraP2 interpolated the bands from 450 irreducible k-points. The sums over the Fermi surface are at 300 K, without spin–orbit coupling, averaged over magnetic domains. The plasma frequency is Drude's, unscreened. All electrons are taken to have one mean free path λ, which isn't calculated. Correlations that make electrons heavier are left out.", "These are the figures of the magnetic order that is given, and can change much with that order.", "The remaining notes are on the crystal's structure and ground state.", "r²SCAN puts the magnetic metals Cr, Fe and Co too low in energy beside many of their compounds, so one that has been made can seem unstable, most of all where that element is among its competing phases. r²SCAN puts grey tin, the reference for Sn, about 0.1 eV per atom too far below white tin, the metal (against the real difference in Mehl et al., arXiv:2010.07168). So a metal's formation energy can be about 0.1 eV too high for each Sn atom, as our fit to measured intermetallics also finds, with a wide scatter. That changes its energy above the hull only where elemental Sn is a competing phase.", "r²SCAN can give a metal moments that are too large, or that the real one lacks, and can choose the wrong order."], "caution": "The crystal's structure or ground state is in some doubt; see the notes after the results.", "structure": {"cell": {"a": 5.305, "c": 4.227}, "sites": [["Co", "3f", 0.5, 0, 0], ["In", "1a", 0, 0, 0], ["Sn", "2d", "1/3", "2/3", 0.5]], "relaxed_in": "r²SCAN", "starting_structure": "a calculated one, made by putting other elements into a structure from the Materials Project or the Crystallography Open Database and relaxing it with the learned potential PET-OMat"}, "values": {"plasma_frequency_eV": 2.48, "rms_fermi_velocity_1e5_m_per_s": 3.7, "resistivity_times_mean_free_path_1e-16_ohm_m2": 31.2, "lowest_plasma_frequency_eV": 2.23, "highest_plasma_frequency_eV": 2.91, "resistivity_times_mean_free_path_along_best_axis_1e-16_ohm_m2": 25.2, "resistivity_times_mean_free_path_along_worst_axis_1e-16_ohm_m2": 35.3}, "ground_state": {"method": "r²SCAN", "program": "dft", "energy_above_hull_meV_per_atom": 34, "magnetic_order": "antiferromagnetic"}, "notes_on_the_results": {"notes": ["The plasma frequency is 2.23 eV in the ab plane and 2.91 along c, with a root mean square of 2.48. On their own k-mesh, these sums have 0.29 states per eV and atom at the Fermi level.", "The resistivity times λ is 35.3 × 10⁻¹⁶ Ω m² in the ab plane and 25.2 along c, with a harmonic mean of 31.2.", "The remaining notes are on the crystal's structure and ground state.", "In its magnetic order, a distortion strains the crystal by up to 1.4% and shifts atoms by up to 0.02 Å, which is averaged out in the structure that is given."]}, "run_times": {"this_property": ["r²SCAN single point with band energies, 5 runs (12 atoms, 480 k-points, spin-polarised): from 18 s (bands at 75 k-points) to 55 s (bands at 320 k-points) on 16 vCPUs (AMD EPYC), summing to 3.5 min.", "BoltzTraP2, band interpolation and Boltzmann transport, 3 runs (12 atoms, 12 bands): from 3 s (75 irreducible k-points) to 5 s (450 irreducible k-points) on 4 vCPUs (Intel Xeon), summing to 12 s.", "Together these used 57 vCPU-minutes."]}}